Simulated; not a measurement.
{"formula": "Zr2Pd2InBi", "space_group": "I-42d", "property": "phonon spectrum", "method": {"name": "harmonic phonons by finite displacements in r²SCAN", "program": "The DFT code for the forces and phonopy 4.13 for the interpolation, with our own scripts for the force constants and sums", "known_error": "In our tests of r²SCAN on insulators without moments, the highest optical frequency at Γ, without any longitudinal shift, was typically 1.3% from the measured one (91 crystals) and the entropy at 298 K 1.2% (62), with nine in ten within about 6 and 4%, but one soft polar mode was 30% too low."}, "notes": ["The force constants are from frozen waves at 4 distinct wavevectors, on a superlattice that is at least 12 Å across.", "The LO–TO splitting is from Born charges and ε∞ found by perturbation theory with r²SCAN.", "The optical frequencies at Γ are without the shift of the longitudinal modes.", "The sums over the modes are given whether or not the crystal survives to each temperature, and leave out anharmonicity and thermal expansion.", "An instability between the calculated wavevectors could be missed, as could a weak one to a uniform strain.", "The Debye temperature is that of a Debye spectrum with the same mean frequency, and can lie far from the usual one, which rests on the sound waves.", "The dispersion's lines are in the reciprocal axes of the conventional cell, and run from Γ up to the wave that doubles the primitive cell. A point with * is interpolated, which is least sure for the lowest branches, and can make a real mode imaginary. At ζ = 0 the longitudinal modes have their shift for that direction.", "Wavevectors q are in the reciprocal axes of the conventional cell.", "The vibrations are calculated without spin–orbit coupling, which can shift them with such heavy atoms.", "The remaining notes are on the crystal's structure and ground state.", "Without spin–orbit coupling, the gap in r²SCAN of a compound of Pb, Bi or Po can be far wider than the real one, as it is in PbTe and Bi₂Te₃."], "values": {"has_imaginary_modes": false, "highest_frequency_cm-1": 206, "optical_frequencies_at_gamma_cm-1": [83, 83, 86, 93, 93, 94, 102, 102, 110, 126, 126, 134, 134, 142, 142, 156, 158, 158, 161, 170, 172, 174, 177, 183, 183, 188, 190, 190, 194, 194, 195, 198, 198], "highest_longitudinal_frequency_at_gamma_cm-1": 206, "frequencies_at_zone_boundary_cm-1": {"q = (0, 0, 1)": [58, 58, 58, 58, 85, 85, 90, 90, 98, 98, 107, 107, 133, 133, 135, 135, 136, 136, 150, 150, 150, 150, 163, 163, 183, 183, 189, 189, 194, 194, 195, 195, 195, 195, 199, 199], "q = (1/2, 0, 1/2)": [60, 62, 66, 68, 83, 86, 89, 93, 102, 108, 110, 114, 131, 131, 135, 137, 140, 142, 144, 150, 154, 156, 169, 170, 174, 178, 182, 185, 187, 188, 190, 192, 195, 198, 200, 204], "q = (1/2, 1/2, 0)": [72, 72, 76, 76, 78, 78, 85, 85, 111, 111, 118, 118, 137, 137, 139, 139, 143, 143, 143, 143, 162, 162, 167, 167, 180, 180, 181, 181, 185, 185, 187, 187, 193, 193, 202, 202]}, "dispersion_cm-1": {"(ζ, 0, 0)": {"ζ = 0": [0, 0, 0, 83, 83, 86, 93, 93, 94, 102, 102, 110, 126, 126, 134, 134, 142, 142, 156, 158, 158, 161, 170, 172, 174, 177, 183, 188, 188, 190, 192, 194, 195, 196, 198, 206], "ζ = 1/2*": [57, 59, 74, 76, 76, 79, 91, 96, 100, 104, 114, 115, 127, 133, 136, 138, 140, 143, 143, 150, 152, 163, 163, 170, 176, 178, 182, 183, 184, 191, 192, 193, 195, 197, 200, 203], "ζ = 1": [58, 58, 58, 58, 85, 85, 90, 90, 98, 98, 107, 107, 133, 133, 135, 135, 136, 136, 150, 150, 150, 150, 163, 163, 183, 183, 189, 189, 194, 194, 195, 195, 195, 195, 199, 199]}, "(ζ, ζ, 0)": {"ζ = 0": [0, 0, 0, 83, 83, 86, 93, 93, 94, 102, 102, 110, 126, 126, 134, 134, 142, 142, 156, 158, 158, 161, 170, 172, 174, 177, 183, 188, 188, 190, 192, 194, 195, 196, 198, 206], "ζ = 1/4*": [39, 44, 78, 81, 84, 84, 87, 93, 94, 105, 110, 111, 132, 134, 134, 137, 138, 139, 150, 153, 157, 163, 170, 173, 176, 177, 182, 185, 186, 187, 190, 191, 194, 196, 198, 205], "ζ = 1/2": [72, 72, 76, 76, 78, 78, 85, 85, 111, 111, 118, 118, 137, 137, 139, 139, 143, 143, 143, 143, 162, 162, 167, 167, 180, 180, 181, 181, 185, 185, 187, 187, 193, 193, 202, 202]}, "(0, 0, ζ)": {"ζ = 0": [0, 0, 0, 83, 83, 86, 93, 93, 94, 102, 102, 110, 126, 126, 134, 134, 142, 142, 156, 158, 158, 161, 170, 172, 174, 179, 183, 183, 190, 190, 194, 194, 195, 198, 198, 203], "ζ = 1/2*": [31, 31, 56, 76, 76, 87, 92, 92, 92, 99, 99, 114, 130, 130, 139, 139, 140, 140, 146, 152, 156, 156, 163, 163, 183, 183, 186, 189, 189, 190, 194, 194, 197, 197, 197, 201], "ζ = 1": [58, 58, 58, 58, 85, 85, 90, 90, 98, 98, 107, 107, 133, 133, 135, 135, 136, 136, 150, 150, 150, 150, 163, 163, 183, 183, 189, 189, 194, 194, 195, 195, 195, 195, 199, 199]}}, "density_of_states": {"bin_width_cm-1": 20, "percent_of_modes": [0, 1, 3, 9, 11, 9, 12, 15, 9, 27, 3]}, "mean_frequency_cm-1": 141, "mean_frequency_by_element_cm-1": {"Zr": 159, "Pd": 145, "In": 133, "Bi": 103}, "debye_temperature_of_the_mean_frequency_K": 270, "widest_gap_cm-1": 7, "branch_groups": [{"branches": 12, "range_cm-1": [0, 119], "kinetic_energy_percent": {"Bi": 37, "Pd": 25, "In": 25, "Zr": 14}}, {"branches": 24, "range_cm-1": [126, 206], "kinetic_energy_percent": {"Zr": 43, "Pd": 38, "In": 13}}], "zero_point_energy_meV_per_atom": 26.2, "vibrational_free_energy_meV_per_atom": {"50 K": 26, "100 K": 21, "200 K": 0, "298 K": -33, "600 K": -178, "1000 K": -429}, "vibrational_entropy_J_per_K_mol_atoms": {"50 K": 3.9, "100 K": 13.1, "200 K": 27.4, "298 K": 36.8, "600 K": 53.8, "1000 K": 66.5}, "isochoric_heat_capacity_J_per_K_mol_atoms": {"50 K": 8.5, "100 K": 17.7, "200 K": 22.8, "298 K": 23.9, "600 K": 24.7, "1000 K": 24.8}, "isochoric_specific_heat_at_298_K_J_per_g_K": 0.2, "mean_on_site_force_constant_N_per_m": {"Zr": 144, "Pd": 144, "In": 131, "Bi": 150}, "rms_displacement_along_one_axis_at_298_K_Å": {"Zr": 0.071, "Pd": 0.075, "In": 0.076, "Bi": 0.073}, "rms_displacement_along_one_axis_at_0_K_Å": {"Zr": 0.036, "Pd": 0.035, "In": 0.036, "Bi": 0.03}, "rms_displacement_by_axis_at_298_K_Å": {"Zr": {"c": 0.071, "perpendicular to c": 0.072}, "Pd": {"c": 0.075, "perpendicular to c": 0.075}, "In": {"c": 0.074, "perpendicular to c": 0.077}, "Bi": {"c": 0.075, "perpendicular to c": 0.073}}}, "structure": {"cell": {"a": 6.414, "c": 12.87}, "sites": [["Zr", "8c", 0, 0, 0.2447], ["Pd", "8d", 0.247, 0.25, 0.125], ["In", "4a", 0, 0, 0], ["Bi", "4b", 0, 0, 0.5]], "relaxed_in": "r²SCAN", "starting_structure": "a calculated one from the Open Quantum Materials Database"}, "ground_state": {"method": "r²SCAN", "program": "dft", "energy_above_hull_meV_per_atom": 0, "magnetic_order": "none"}, "notes_on_the_results": {"notes": ["The zone's boundary is listed only where a wave doubles the cell. The softest mode there has 39% of its kinetic energy on Bi, 29% on Pd, 18% on Zr and 15% on In, and moves the atoms mostly perpendicular to c. Bi moves furthest."]}, "run_times": {"this_property": ["r²SCAN single point (12 atoms, 256 k-points): 34 s on 4 vCPUs (AMD EPYC).", "r²SCAN single point, 45 runs: from 24 s (12 atoms, 256 k-points) to 2.1 min (24 atoms, 128 k-points) on 16 vCPUs, summing to 49 min.", "r²SCAN DFPT permittivity and Born charges with their ground state (12 atoms, 147 k-points, further k-points of its own for the field's response): 74 s on 16 vCPUs (AMD EPYC).", "phonopy, phonon spectrum and thermal properties from given force constants (12 atoms): 3 s on 4 vCPUs (AMD EPYC).", "phonopy, phonon density of states from given force constants (12 atoms): 2 s on 4 vCPUs (AMD EPYC).", "phonopy, phonon dispersion from given force constants (12 atoms): 1 s on 4 vCPUs (AMD EPYC).", "Together these used 13 vCPU-hours."]}}